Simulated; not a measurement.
{"title": "Co-reactant's ligand exchange, on α-cristobalite SiO₂(101) with 4.9 single silanols per nm²: first ZnMe₂ binds at O–H and loses Me as CH₄; and in this step NH₃ replaces the grafted group's Me with NH₂, releasing CH₄", "sort": "co-reactant's ligand exchange", "process": "Steps of this sort occur in a co-reactant's half-cycle of atomic layer deposition. These molecules and this surface are one of many combinations that were calculated for comparison, and need not be a working process.", "equation": "O–ZnMe* + NH₃ → O–Zn(NH₂)* + CH₄", "notation": "A star marks what is bound to the surface. The atoms before a grafted atom count the surface's hydrogens that its ligands have taken, and it may be bonded to more. Me is methyl.", "surface": "α-cristobalite SiO₂(101) with 4.9 single silanols per nm², carrying the product of O–H* + ZnMe₂ → O–ZnMe* + CH₄. Its Zn atom is bonded to one O of the face's own", "molecules": ["ZnMe₂, dimethylzinc", "NH₃, ammonia", "CH₄, methane"], "series": [{"series": "on α-cristobalite SiO₂(101) with 4.9 single silanols per nm²: first ZnL₂ binds at O–H and loses L as HL; and in this step NH₃ replaces the grafted group's L with NH₂, releasing HL", "what_changes": "the ligand L", "here": "Me"}, {"series": "on α-cristobalite SiO₂(101) with 4.9 single silanols per nm²: first ZnMe₂ binds at O–H and loses Me as CH₄; and in this step HY replaces the grafted group's Me with Y, releasing CH₄", "what_changes": "the molecule HY", "here": "NH₃"}], "method": {"slab": "The slab was cut from the bulk crystal, with two sheets of tetrahedra. Its lowest layers are held at the bulk's places, and their cut bonds are capped with H. Its top was annealed with the learned potential PET-MAD-S 1.6, and r²SCAN+rVV10 then chose among several forms. The cell has r²SCAN+rVV10's own lattice constants. For this record DFT relaxed all but the 40 held atoms of the slab's 116 (ZnSi₃₂CH₁₈O₆₄), in a periodic cell of 12.86 by 12.86 Å at 99° (1.63 nm²) that is 25 Å high. Any DFT that went into making the slab beforehand, as for its lattice constants, was done in our DFT code, another plane-wave PAW code.", "dft": "Plane-wave PAW DFT in VASP 6.6.1, with a cutoff of 500 eV, the Γ point alone, Gaussian smearing of 0.01 eV and a dipole correction. Each gas is one molecule in a box, at the same cutoff. The PAW datasets are VASP's C_GW_new, H_GW, N_GW_new, O_GW_new, Si and Zn_GW, whose projectors are applied in real space on slabs. Structures were converged on r²SCAN+rVV10's own forces, to 0.03 eV/Å unless a doubt says otherwise, by our optimiser, in which a learned potential only chooses the next point. Each energy is then a single point from a fresh start, with its total moment held at a whole number. Where a closed shell on a slab had orbitals that polarise easily, or a narrow gap, a start with opposed moments was tried too, and a triplet if that won, if the gap was narrow or, in r²SCAN+rVV10, if one atom had filled and empty levels close together. A molecule with a small gap was tried at other total moments. Other methods began from r²SCAN+rVV10's moments, and on a slab kept an open shell's total. The lowest state is given, and that search can miss a lower one. The values in HSE06-D3(BJ), rev-vdW-DF2 and RPBE are such single points on r²SCAN+rVV10's structures, and not those methods' own minima or saddles. RPBE has no dispersion term, so can put a state that dispersion binds, as it does a large adsorbed molecule, far too high. Short launches in RPBE start each run, seed its spins, and print the charges of r²SCAN+rVV10's orbitals, which they then hold still. Their energies and forces, of which VASP can warn, aren't used.", "search": "Paths were searched with the potential PET-MAD (PET-MAD-S 1.6, learned from r²SCAN without spin), with D3(BJ) added. From 3 choices of reacting atoms it relaxed 191 poses with the bonds half made, tried to climb from 28 of them to saddles, and drove the bonds from 20 other starts, and found 43 paths, repeats included. The choices were of these sorts: at the grafted Zn, with the molecule's hydrogen going straight to the Me; at the grafted Zn, with the molecule's proton passed on by an OH bonded to one Si. A second learned potential made 144 further searches for saddles and relaxed 200 poses of the adsorbed gas. 6 of the lowest paths were then tried in DFT. The record gives one that runs downhill from the gas if there is one, and otherwise the lowest, preferring those without side reactions. Each saddle has a negative curvature in DFT, and was followed down on both sides. A lower path, or another reaction altogether, may exist. Any barrier between the gas and the path's start wasn't searched for in DFT.", "clusters": "A value “on a cluster” is the slab's in HSE06-D3(BJ), plus the named method's less HSE06-D3(BJ)'s on CH11NO2SiZn, which is cut from each structure around the reacting atoms, with H on its 4 cut bonds. A gas is its own cluster. Those runs are PySCF's, all-electron and scalar-relativistic (X2C), with density fitting and no counterpoise correction. The functionals are in x2c-TZVPPall with added diffuse functions, and the VV10 and rVV10 terms are evaluated on densities that were converged without them. CCSD(T) is on restricted Hartree–Fock orbitals in x2c-TZVPPall, with a frozen core, and without the empty natural orbitals that MP2 and HSE06 hardly fill. MP2 adds those orbitals and the step to x2c-QZVPPall with diffuse functions, without extrapolating. Whatever the cluster leaves out, such as most of a molecule's binding by dispersion, stays the hybrid's. As a test of the cut, the change from r²SCAN+rVV10 to HSE06-D3(BJ) in the barrier differs by 0.01 eV between cluster and slab, or 1% of that value. In six other cases, ωB97M-V's values on a cluster lay a mean 0.07 eV (6%) from its values on the whole slab in our DFT code, mostly binding more, and 0.19 eV (25%) for one adsorption.", "zero_point_terms": "They are harmonic, from the vibrations of 13 atoms at and around the reacting bonds, with all the others held. Each is for r²SCAN+rVV10's own states, and needn't suit a method whose value is between others. DFT's are from central differences of 0.03 Å, which soften the turning of an X–H, so that a free H₂'s or HF's reads up to about 200i cm⁻¹. "}, "known_errors": ["This sort of step missed our check against measurements. Against 4 measured apparent activation energies, of silanes with silica's OH and of water with Al–CH₃, with zero-point terms added, r²SCAN+rVV10 was off by 0.27 eV on average (31% of their mean size), and too low in 2. On the same structures the error was 0.26 eV (30%) in HSE06-D3(BJ), 0.28 eV (33%) in rev-vdW-DF2, 0.48 eV (56%) in RPBE. Of 5 differences over 0.3 eV between those cases, r²SCAN+rVV10 had the right sign in 3, and was off by 0.45 eV (55%) on average. One reference was measured in supercritical CO₂, and one is our slope through two measured rates. No barrier of a metal precursor, or on a nitride, was checked. As a rough test of energies, one molecule's ligand exchanges in r²SCAN+rVV10 released this share of a whole cycle's measured heat, which includes the film's condensation: 72% for Al₂O₃. These checks, and any counts of repeated searches, are from calculations in our DFT code, another code. On our DFT code's structures for 81 cases, VASP's barriers and energies differed from that code's by a mean 0.016 eV in r²SCAN+rVV10 (1.4% of their mean size), by 0.009 eV or less in HSE06-D3(BJ) and RPBE (under 1%), and by 0.031 eV in rev-vdW-DF2 (3%). In the 38 quickest of 64 cases that were repeated whole, r²SCAN+rVV10's values differed by a median 0.013 eV (1%). But three of those searches ended with another path or site, and had values up to fourfold, or 1.5 eV, apart.", "In 97 random steps of this kind, searched with one potential, a second search with twice the tries found a path more than 0.1 eV lower, or one with no barrier, in 16, where barriers averaged 0.9 eV. Three slower ones hadn't ended, and neither search can find a mechanism that wasn't among its routes.", "In our DFT code, a finer k-mesh moved barriers and reaction energies by under 0.01 eV on average (under 1%), and by 0.17 eV at most.", "Energies are electronic ones, extrapolated to no smearing, with no zero-point, thermal or entropy terms and no spin–orbit coupling. They hold for this slab and coverage, and the slab's size wasn't varied for this case."], "reacting_bonds": {"site_and_mechanism": "at the grafted Zn, with the molecule's proton passed on by an OH bonded to one Si", "bonds_to_form": ["Zn112–N117", "H118–O104", "H108–C113"], "bonds_to_break": ["N117–H118", "O104–H108", "Zn112–C113"]}, "outcome": "Two saddles were found on the path. The path's largest rise is from intermediate 1 to the products apart.", "values": [{"quantity": "barrier", "definition": "The energy of saddle 1 less that of the adsorbed complex. It's the path's largest rise from a minimum to a later saddle. The path itself starts 0.07 eV above the latter, and no barrier between those two was calculated.", "eV": {"r²SCAN+rVV10": 1.0, "CCSD(T) on a cluster": 1.13, "HSE06-D3(BJ)": 1.06, "rev-vdW-DF2": 1.0, "RPBE": 1.14, "ωB97M-V on a cluster": 1.17}, "agreement": "The slab's 3 methods with dispersion span 0.06 eV, or 6% of r²SCAN+rVV10's value.", "zero_point_term_to_add_eV": {"r²SCAN+rVV10": -0.11}}, {"quantity": "saddle's energy from the gas", "definition": "The energy of saddle 1 less that of the reactants apart. It's negative where the saddle lies below the gas's level.", "eV": {"r²SCAN+rVV10": 0.03, "CCSD(T) on a cluster": 0.17, "HSE06-D3(BJ)": 0.14, "rev-vdW-DF2": 0.18, "RPBE": 0.74, "ωB97M-V on a cluster": 0.24}, "agreement": "The slab's 3 methods with dispersion agree on the sign, and span 0.15 eV.", "zero_point_term_to_add_eV": {"r²SCAN+rVV10": 0.0}}, {"quantity": "reverse barrier", "definition": "The energy of saddle 1 less that of intermediate 1. It's the largest such rise on the way back from the path's end.", "eV": {"r²SCAN+rVV10": 1.38, "CCSD(T) on a cluster": 1.52, "HSE06-D3(BJ)": 1.38, "rev-vdW-DF2": 1.31, "RPBE": 1.41, "ωB97M-V on a cluster": 1.49}, "agreement": "The slab's 3 methods with dispersion span 0.07 eV, or 5% of r²SCAN+rVV10's value.", "zero_point_term_to_add_eV": {"r²SCAN+rVV10": -0.12}}, {"quantity": "largest rise", "definition": "Each method's own largest rise from one state to a later one, between the reactants and the products, among the states that it calculated. In r²SCAN+rVV10 it's from intermediate 1 to the products apart.", "eV": {"r²SCAN+rVV10": 1.04, "CCSD(T) on a cluster": 1.13, "HSE06-D3(BJ)": 1.06, "rev-vdW-DF2": 1.0, "RPBE": 1.14, "ωB97M-V on a cluster": 1.17}, "agreement": "The slab's 3 methods with dispersion span 0.06 eV, or 6% of r²SCAN+rVV10's value.", "zero_point_term_to_add_eV": {"r²SCAN+rVV10": -0.1}}, {"quantity": "adsorption energy", "definition": "The energy of the adsorbed complex less that of the reactants apart. It's negative where the gas binds, before it reacts. Only places near the reacting sites were searched.", "eV": {"r²SCAN+rVV10": -0.97, "CCSD(T) on a cluster": -0.96, "HSE06-D3(BJ)": -0.92, "rev-vdW-DF2": -0.82, "RPBE": -0.4, "ωB97M-V on a cluster": -0.93}, "agreement": "The slab's 3 methods with dispersion agree on the sign, and span 0.15 eV, or 15% of r²SCAN+rVV10's value. RPBE, without dispersion, has the same sign as r²SCAN+rVV10.", "zero_point_term_to_add_eV": {"r²SCAN+rVV10": 0.11}}, {"quantity": "reaction energy", "definition": "The energy of the products apart less that of the reactants apart. It's negative where the step releases energy. The surface after was relaxed from this path's end, and may not be in its lowest form.", "eV": {"r²SCAN+rVV10": -0.3, "CCSD(T) on a cluster": -0.29, "HSE06-D3(BJ)": -0.25, "rev-vdW-DF2": -0.26, "RPBE": -0.19, "ωB97M-V on a cluster": -0.26}, "agreement": "The slab's 3 methods with dispersion agree on the sign, and span 0.05 eV, or 17% of r²SCAN+rVV10's value. RPBE, without dispersion, has the same sign as r²SCAN+rVV10.", "zero_point_term_to_add_eV": {"r²SCAN+rVV10": 0.01}}, {"quantity": "reaction energy to the lowest product found", "definition": "The same equation's energy, to the lowest product of a separate search over sites and conformers, which a learned potential proposed and DFT relaxed. No path to that product was calculated. This case's series take this value. Its route or site, before it relaxed: at the grafted Zn, with the molecule's hydrogen going straight to the Me. In it Zn112 is bonded to O98, N117 and O104; N117 is bonded to H120, H119 and Zn112.", "eV": {"r²SCAN+rVV10": -0.64, "HSE06-D3(BJ)": -0.55, "rev-vdW-DF2": -0.55, "RPBE": -0.33}, "agreement": "The slab's 3 methods with dispersion agree on the sign, and span 0.09 eV, or 14% of r²SCAN+rVV10's value. RPBE, without dispersion, has the same sign as r²SCAN+rVV10."}, {"quantity": "reaction energy before anything leaves", "definition": "The energy of the path's end less that of the reactants apart.", "eV": {"r²SCAN+rVV10": -0.44, "CCSD(T) on a cluster": -0.41, "HSE06-D3(BJ)": -0.36, "rev-vdW-DF2": -0.33, "RPBE": 0.05, "ωB97M-V on a cluster": -0.35}, "agreement": "The slab's 3 methods with dispersion agree on the sign, and span 0.11 eV, or 25% of r²SCAN+rVV10's value. RPBE, without dispersion, has the opposite sign to r²SCAN+rVV10.", "zero_point_term_to_add_eV": {"r²SCAN+rVV10": 0.05}}, {"quantity": "desorption energy of what leaves", "definition": "The energy of the products apart less that of the path's end. It includes the surface's relaxation afterwards, and no barrier to it was searched for.", "eV": {"r²SCAN+rVV10": 0.14, "CCSD(T) on a cluster": 0.11, "HSE06-D3(BJ)": 0.11, "rev-vdW-DF2": 0.07, "RPBE": -0.24, "ωB97M-V on a cluster": 0.1}, "agreement": "The slab's 3 methods with dispersion agree on the sign, and span 0.07 eV, or 50% of r²SCAN+rVV10's value. RPBE, without dispersion, has the opposite sign to r²SCAN+rVV10.", "zero_point_term_to_add_eV": {"r²SCAN+rVV10": -0.03}}], "rate_constants": {"about": "log₁₀ of rates in s⁻¹ over one saddle at one site, by harmonic transition-state theory. Each takes its method's energies, and r²SCAN+rVV10's quantum vibrations of the atoms that the zero-point terms cover, with those under 50 cm⁻¹ raised to that. The spread is that of the methods with dispersion. It isn't the whole error, since tunnelling, other paths, anharmonic motion and the other atoms' entropy are left out. None is given where a barrier is too low for the theory, or from a molecule that the method binds by under 3kT. They haven't been checked against measurements, and aren't rates of growth or etching.", "tables": [{"of": "From the gas over saddle 1. It's for a free site and an ideal gas at 1 Torr, and holds while adsorbed molecules mostly desorb again. None is given where they would mostly fill the site.", "rates": [{"celsius": 100, "log10_per_second": {"r²SCAN+rVV10": null, "CCSD(T) on a cluster": null, "HSE06-D3(BJ)": null, "rev-vdW-DF2": -0.4, "RPBE": -8.0, "ωB97M-V on a cluster": null}}, {"celsius": 200, "log10_per_second": {"r²SCAN+rVV10": 1.5, "CCSD(T) on a cluster": 0.1, "HSE06-D3(BJ)": 0.4, "rev-vdW-DF2": 0.0, "RPBE": -5.9, "ωB97M-V on a cluster": -0.7}, "spread_in_decades": 2.2}, {"celsius": 300, "log10_per_second": {"r²SCAN+rVV10": 1.6, "CCSD(T) on a cluster": 0.4, "HSE06-D3(BJ)": 0.6, "rev-vdW-DF2": 0.3, "RPBE": -4.6, "ωB97M-V on a cluster": -0.3}, "spread_in_decades": 1.9}, {"celsius": 400, "log10_per_second": {"r²SCAN+rVV10": 1.6, "CCSD(T) on a cluster": 0.6, "HSE06-D3(BJ)": 0.8, "rev-vdW-DF2": 0.5, "RPBE": -3.6, "ωB97M-V on a cluster": 0.1}, "spread_in_decades": 1.5}]}, {"of": "From the adsorbed complex over saddle 1. The molecule can desorb instead, so this doesn't rank gases by how readily they react.", "rates": [{"celsius": 100, "log10_per_second": {"r²SCAN+rVV10": 0.0, "CCSD(T) on a cluster": -1.8, "HSE06-D3(BJ)": -0.8, "rev-vdW-DF2": 0.0, "RPBE": -1.9, "ωB97M-V on a cluster": -2.4}, "spread_in_decades": 2.4}, {"celsius": 200, "log10_per_second": {"r²SCAN+rVV10": 2.5, "CCSD(T) on a cluster": 1.1, "HSE06-D3(BJ)": 1.9, "rev-vdW-DF2": 2.5, "RPBE": 1.0, "ωB97M-V on a cluster": 0.7}, "spread_in_decades": 1.8}, {"celsius": 300, "log10_per_second": {"r²SCAN+rVV10": 4.1, "CCSD(T) on a cluster": 3.0, "HSE06-D3(BJ)": 3.6, "rev-vdW-DF2": 4.1, "RPBE": 2.9, "ωB97M-V on a cluster": 2.6}, "spread_in_decades": 1.5}, {"celsius": 400, "log10_per_second": {"r²SCAN+rVV10": 5.3, "CCSD(T) on a cluster": 4.3, "HSE06-D3(BJ)": 4.8, "rev-vdW-DF2": 5.3, "RPBE": 4.2, "ωB97M-V on a cluster": 4.0}, "spread_in_decades": 1.3}]}, {"of": "Backwards from intermediate 1 over saddle 1. The molecule can desorb instead, so this doesn't rank gases by how readily they react.", "rates": [{"celsius": 100, "log10_per_second": {"r²SCAN+rVV10": -5.8, "CCSD(T) on a cluster": -7.8, "HSE06-D3(BJ)": -5.8, "rev-vdW-DF2": -4.9, "RPBE": -6.3, "ωB97M-V on a cluster": -7.3}, "spread_in_decades": 2.9}, {"celsius": 200, "log10_per_second": {"r²SCAN+rVV10": -2.3, "CCSD(T) on a cluster": -3.9, "HSE06-D3(BJ)": -2.3, "rev-vdW-DF2": -1.6, "RPBE": -2.7, "ωB97M-V on a cluster": -3.5}, "spread_in_decades": 2.3}, {"celsius": 300, "log10_per_second": {"r²SCAN+rVV10": 0.0, "CCSD(T) on a cluster": -1.3, "HSE06-D3(BJ)": 0.0, "rev-vdW-DF2": 0.6, "RPBE": -0.3, "ωB97M-V on a cluster": -1.0}, "spread_in_decades": 1.9}, {"celsius": 400, "log10_per_second": {"r²SCAN+rVV10": 1.6, "CCSD(T) on a cluster": 0.5, "HSE06-D3(BJ)": 1.6, "rev-vdW-DF2": 2.1, "RPBE": 1.3, "ωB97M-V on a cluster": 0.8}, "spread_in_decades": 1.6}]}]}, "notes": ["HSE06-D3(BJ)'s exact exchange is on VASP's coarser grid (PRECFOCK = Fast). "], "states": {"about": "All of these are r²SCAN+rVV10's, unless a key names another method. An atom's number is its place in the cell, and a bonded neighbour is any atom within about 1.3 times the sum of the covalent radii, which at a saddle can be a mere contact. Energies count from the surface before the step, with any arriving gas far away. An imaginary wavenumber is from DFT's curvature along a direction that the optimiser's model gave, so its size is roughly a lower limit. Stiff vibrations are the harmonic ones above 1300 cm⁻¹, of the atoms around the reacting bonds alone. A slab's gap and edges are those of the whole thin slab at its k-points, surface states and underside included, so they aren't the material's own. Where a molecule has no bound empty level, its LUMO is a state of its box. The dipole is the whole cell's, and is positive where its positive end is on top. Bader's charges are from VASP's smooth valence density, in basins that critic2 found, and in tests lay up to 0.23 e from those of our DFT code (about 6% of Si's, and 10% of H's). ", "in_order": [{"state": "the surface before the step", "is": "a minimum", "lengths_Å": {"H108–C113": 3.03, "O104–H108": 0.96, "Zn112–C113": 1.9}, "stiff_vibrations_per_cm": [1445, 1450, 3025, 3110, 3121, 3795], "bonded_neighbours_Å": {"O104": "H108 0.96, Si81 1.64", "H108": "O104 0.96", "Zn112": "O98 1.83, C113 1.90", "C113": "H115 1.09, H114 1.09, H116 1.09, Zn112 1.90"}, "bader_charges_e": {"O104": -1.45, "H108": 0.66, "Zn112": 1.01, "C113": -0.39}, "gap_eV": {"r²SCAN+rVV10": 5.62, "HSE06-D3(BJ)": 6.36}, "band_edges_from_the_vacuum_eV": {"r²SCAN+rVV10": {"highest_filled": -7.17, "lowest_empty": -1.55}, "HSE06-D3(BJ)": {"highest_filled": -7.76, "lowest_empty": -1.4}}, "dipole_e_Å": 0.06}, {"state": "the arriving gas", "is": "a molecule of NH₃", "lengths_Å": {"N117–H118": 1.01}, "stiff_vibrations_per_cm": [1663, 1665, 3449, 3570, 3574], "bonded_neighbours_Å": {"N117": "H119 1.01, H118 1.01, H120 1.01", "H118": "N117 1.01"}, "bader_charges_e": {"N117": -1.23, "H118": 0.41}, "homo_lumo_gap_eV": {"r²SCAN+rVV10": 6.21, "HSE06-D3(BJ)": 6.75}}, {"state": "the adsorbed complex", "is": "a minimum off the path, the lowest that was found with the gas whole, which may lie at another site", "energy_eV": -0.97, "lengths_Å": {"N117–H118": 1.02, "N117–Zn112": 2.08, "H120–O97": 1.99}, "bonded_neighbours_Å": {"O97": "H101 0.97, Si73 1.63", "Zn112": "O98 1.91, C113 1.94, N117 2.08", "N117": "H118 1.02, H119 1.02, H120 1.02, Zn112 2.08", "H118": "N117 1.02", "H120": "N117 1.02"}, "bader_charges_e": {"O97": -1.49, "Zn112": 1.05, "N117": -1.31, "H118": 0.46, "H120": 0.5, "sum over the atoms from the gas": 0.13}, "gap_eV": {"r²SCAN+rVV10": 4.86, "HSE06-D3(BJ)": 5.59}, "dipole_e_Å": 0.25}, {"state": "the path's start", "is": "a minimum", "energy_eV": -0.9, "lengths_Å": {"Zn112–N117": 2.11, "H118–O104": 2.54, "H108–C113": 3.1, "N117–H118": 1.02, "O104–H108": 0.97, "Zn112–C113": 1.94}}, {"state": "saddle 1", "is": "a saddle", "energy_eV": 0.03, "lengths_Å": {"Zn112–N117": 2.04, "H118–O104": 2.65, "H108–C113": 1.45, "N117–H118": 1.02, "O104–H108": 1.22, "Zn112–C113": 2.09}, "angles_deg": {"H118–N117–Zn112": 104, "C113–Zn112–N117": 114, "N117–H118–O104": 103, "H108–O104–H118": 94, "O104–H108–C113": 166, "Zn112–C113–H108": 58}, "imaginary_wavenumber_per_cm": 1253, "bonded_neighbours_Å": {"O104": "H108 1.22, Si81 1.60, Zn112 2.17", "H108": "O104 1.22, Zn112 1.81", "Zn112": "H108 1.81, O98 1.87, O104 2.17, N117 2.04, C113 2.09", "C113": "H116 1.09, H114 1.09, H115 1.10, Zn112 2.09", "N117": "H120 1.01, H118 1.02, H119 1.02, Zn112 2.04", "H118": "N117 1.02"}, "bader_charges_e": {"O104": -1.49, "H108": 0.49, "Zn112": 1.2, "C113": -0.49, "N117": -1.32, "H118": 0.49}, "gap_eV": {"r²SCAN+rVV10": 5.23, "HSE06-D3(BJ)": 5.92}, "dipole_e_Å": 0.7}, {"state": "intermediate 1", "is": "a minimum", "energy_eV": -1.34, "lengths_Å": {"Zn112–N117": 2.06, "H118–O104": 3.06, "H108–C113": 1.1, "N117–H118": 1.02, "O104–H108": 2.69, "Zn112–C113": 2.74}, "bonded_neighbours_Å": {"O104": "Si81 1.59, Zn112 1.85", "H108": "C113 1.10", "Zn112": "O104 1.85, O98 1.87, N117 2.06", "C113": "H114 1.09, H116 1.09, H115 1.09, H108 1.10", "N117": "H120 1.01, H118 1.02, H119 1.02, Zn112 2.06", "H118": "N117 1.02"}, "bader_charges_e": {"O104": -1.47, "H108": 0.01, "Zn112": 1.27, "C113": -0.03, "N117": -1.3, "H118": 0.48}, "gap_eV": {"r²SCAN+rVV10": 5.57, "HSE06-D3(BJ)": 6.44}, "dipole_e_Å": 0.83, "other_bonds_since_the_reactants": "O104–Zn112 formed"}, {"state": "saddle 2", "is": "a saddle", "energy_eV": -0.38, "lengths_Å": {"Zn112–N117": 1.9, "H118–O104": 1.14, "H108–C113": 1.1, "N117–H118": 1.4, "O104–H108": 2.93, "Zn112–C113": 2.74}, "angles_deg": {"H118–N117–Zn112": 75, "C113–Zn112–N117": 101, "N117–H118–O104": 145, "H108–O104–H118": 88, "O104–H108–C113": 144, "Zn112–C113–H108": 58}, "imaginary_wavenumber_per_cm": 678, "bonded_neighbours_Å": {"O104": "H118 1.14, Si81 1.61, Zn112 2.19", "H108": "C113 1.10", "Zn112": "O98 1.81, O104 2.19, N117 1.90", "C113": "H115 1.09, H116 1.09, H114 1.09, H108 1.10", "N117": "H120 1.01, H119 1.01, Zn112 1.90", "H118": "O104 1.14"}, "bader_charges_e": {"O104": -1.5, "H108": -0.01, "Zn112": 1.24, "C113": 0.06, "N117": -1.35, "H118": 0.62}, "gap_eV": {"r²SCAN+rVV10": 5.68, "HSE06-D3(BJ)": 6.56}, "dipole_e_Å": 0.49}, {"state": "the path's end", "is": "a minimum", "energy_eV": -0.44, "lengths_Å": {"Zn112–N117": 1.84, "H118–O104": 1.0, "H108–C113": 1.1, "N117–H118": 1.81, "O104–H108": 3.02, "Zn112–C113": 2.82}, "bonded_neighbours_Å": {"O104": "H118 1.00, Si81 1.62", "H108": "C113 1.10", "Zn112": "O98 1.80, N117 1.84", "C113": "H115 1.09, H116 1.09, H114 1.09, H108 1.10", "N117": "H120 1.01, H119 1.01, Zn112 1.84", "H118": "O104 1.00"}, "bader_charges_e": {"O104": -1.51, "H108": 0.05, "Zn112": 1.19, "C113": -0.08, "N117": -1.33, "H118": 0.69}, "gap_eV": {"r²SCAN+rVV10": 5.21, "HSE06-D3(BJ)": 6.08}, "dipole_e_Å": 0.34}, {"state": "the surface after the step", "is": "a minimum", "lengths_Å": {"Zn112–N117": 1.83, "H118–O104": 0.97, "N117–H118": 2.48}, "stiff_vibrations_per_cm": [1547, 3456, 3545, 3744], "bonded_neighbours_Å": {"O104": "H118 0.97, Si81 1.64, Zn112 2.29", "Zn112": "O98 1.82, O104 2.29, N117 1.83", "N117": "H119 1.02, H120 1.02, Zn112 1.83", "H118": "O104 0.97"}, "bader_charges_e": {"O104": -1.49, "Zn112": 1.16, "N117": -1.32, "H118": 0.7}, "gap_eV": {"r²SCAN+rVV10": 4.47, "HSE06-D3(BJ)": 5.33}, "band_edges_from_the_vacuum_eV": {"r²SCAN+rVV10": {"highest_filled": -6.12, "lowest_empty": -1.65}, "HSE06-D3(BJ)": {"highest_filled": -6.81, "lowest_empty": -1.48}}, "dipole_e_Å": 0.02}, {"state": "the leaving gas", "is": "a molecule of CH₄", "lengths_Å": {"H108–C113": 1.09}, "bonded_neighbours_Å": {"H108": "C113 1.09", "C113": "H115 1.09, H114 1.09, H108 1.09, H116 1.09"}, "bader_charges_e": {"H108": -0.01, "C113": -0.01}, "homo_lumo_gap_eV": {"r²SCAN+rVV10": 9.68, "HSE06-D3(BJ)": 10.15}}]}, "structures": {"about": "Positions in Å of the reacting groups and the atoms that hold them, with the vacuum along +z. The slab is periodic in its plane, so two bonded atoms may be printed a cell apart. The minima and saddles are r²SCAN+rVV10's.", "the path's start": "Si81 4.99 12.24 12.72; O98 1.32 11.62 13.73; O104 4.72 11.51 14.17; H108 5.01 10.59 14.25; Zn112 2.43 11.14 15.20; C113 2.87 9.57 16.25; H114 3.71 9.76 16.92; H115 2.02 9.24 16.85; H116 3.15 8.73 15.60; N117 2.84 13.07 15.96; H118 3.85 13.19 15.87; H119 2.39 13.82 15.45; H120 2.62 13.18 16.95", "saddle 1": "Si81 5.02 12.29 12.82; O98 1.31 11.57 13.76; O104 4.78 11.72 14.30; H108 4.36 10.80 14.99; Zn112 2.72 11.56 14.98; C113 3.67 9.97 15.95; H114 4.38 10.12 16.76; H115 2.69 9.83 16.44; H116 3.87 9.02 15.45; N117 2.84 13.34 15.99; H118 3.82 13.60 15.90; H119 2.28 14.05 15.52; H120 2.61 13.34 16.98", "saddle 2": "Si81 5.04 12.29 12.78; O98 1.33 11.45 13.79; O104 4.80 11.56 14.19; H108 3.27 9.24 15.12; Zn112 2.73 11.52 14.93; C113 2.44 8.93 15.76; H114 2.41 9.48 16.70; H115 1.48 9.02 15.24; H116 2.62 7.87 15.98; N117 3.83 12.22 16.31; H118 4.70 12.01 15.23; H119 3.64 13.17 16.60; H120 3.96 11.65 17.14", "the path's end": "Si81 5.04 12.30 12.75; O98 1.31 11.47 13.78; O104 4.82 11.52 14.16; H108 3.20 9.18 15.18; Zn112 2.58 11.58 15.05; C113 2.35 8.86 15.78; H114 2.35 9.35 16.76; H115 1.41 9.05 15.27; H116 2.46 7.79 15.93; N117 3.64 12.22 16.41; H118 4.81 11.97 15.05; H119 3.36 13.13 16.76; H120 3.72 11.61 17.22"}, "run_times": ["search for the lowest product with the learned potential PET-MAD and D3(BJ), 2 runs (120 to 121 atoms): 475 to 494 s each on 16 vCPUs (AMD EPYC).", "first guesses at the step's saddles with the learned potential PET-MAD and D3(BJ), 2 runs (120 to 121 atoms): 381 to 559 s each on 16 vCPUs (AMD EPYC).", "relaxations with a learned potential, and not DFT, 3 runs (115 to 120 atoms): 31 to 53 s each on one shared H100.", "checks of the proposed structures with the learned potential PET-MAD and D3(BJ), 3 runs (120 to 121 atoms): 43 to 320 s each on 8 vCPUs (AMD EPYC, Intel Xeon).", "search for the step's paths with the learned potential PET-MAD and D3(BJ) (120 atoms): 5,509 s on 16 vCPUs (AMD EPYC).", "searches for saddles and their ends with a learned potential, and not DFT, 3 runs (120 atoms): 22 to 201 s each on one shared H100.", "single points of a molecule or a capped cluster in HSE06-D3(BJ), ωB97M-V, r²SCAN+rVV10, in a triple-zeta basis, in PySCF, 9 runs (4 to 17 atoms): 7 to 133 s each on 8 vCPUs (AMD EPYC, Intel Xeon).", "CCSD(T) of a molecule or a capped cluster in a triple-zeta basis, with MP2 in a quadruple-zeta one, in PySCF, 4 runs (4 to 13 atoms): 7 to 258 s each on 8 vCPUs (AMD EPYC, Intel Xeon).", "CCSD(T) of a molecule or a capped cluster in a triple-zeta basis, with MP2 in a quadruple-zeta one, in PySCF, 5 runs (17 atoms): 445 to 489 s each on 16 vCPUs (AMD EPYC, Intel Xeon)."]}